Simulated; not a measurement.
{"formula": "Na2Ag2ThTe4", "space_group": "C2/m", "property": "orbital make-up of the electronic states", "method": {"name": "r²SCAN+rVV10, with Löwdin's projections of the states", "program": "our DFT code", "known_error": "In our tests on 61 crystals, our DFT code and VASP agreed within 0.05 eV on a centre and 1 point on a share nine times in ten, but another choice of orbitals often changes a share by 10 to 60% of itself, and typically moves a centre by 0.1 eV, or by 0.3 for an early metal's d and 0.7 for a metal's p."}, "notes": ["Our DFT code projects the states on free atoms' orbitals, made orthogonal by Löwdin's method, and our own script averages over energy, so counts and shares are approximate.", "A shell's centre is the mean energy of the middle 80% of its filled states, over all its element's atoms, and its marks are the means around their 10% and 90% points. Its count includes its share of the bonds, so a formally empty shell has one too.", "Energies are from the valence-band top, and states are counted down to −12 eV, or −17 for Th 6d, Te 5s and Te 5p. A shell may have gaps between its marks, so its centre is a mean and needn't be a level. Weight in a distant band can pull a mark far out, and the centre too.", "The shares of the highest filled and the lowest empty state are means over any states that are degenerate with them. Those within 0.3 eV can differ, since a flatter band nearby can outweigh that state.", "In reality the 5f states of Th are much changed by spin–orbit coupling and by correlation, which are left out, so their figures are only a rough guide.", "The rest of the states lies in shells that aren't named, such as most elements' outer s, or in no orbital, as between the atoms. Most metals' empty p shells aren't projected on, so their neighbours' counts and shares take in part of that weight.", "The d shell of Th is wide enough to take in part of the neighbours' states, so its weight in the filled states can be too high.", "The f shell of Th is empty in the free atom, so its count is mixed in from other states, and its weight in the filled states depends much on the projection.", "r²SCAN puts the empty f levels of Th too low, so their share of the lowest empty states can be too high.", "These states are calculated without spin–orbit coupling, which would split Te 5p, Th 5f and Th 6d.", "The remaining notes are on the crystal's structure and ground state.", "r²SCAN+rVV10 puts Cu's and Ag's filled d levels too high, so such a compound's gap is typically 0.6 to 1.1 eV too narrow, and can close."], "structure": {"cell": {"a": 15.948, "b": 4.441, "c": 8.235, "beta": 115.06}, "sites": [["Na", "4i", 0.1338, 0, 0.568], ["Ag", "4i", 0.3118, 0, 0.0007], ["Th", "2a", 0, 0, 0], ["Te", "4i", 0.2147, 0, 0.2339], ["Te", "4i", 0.4957, 0, 0.2648]], "relaxed_in": "r²SCAN+rVV10", "starting_structure": "a calculated one from the Alexandria database"}, "values": {"filled_shells": {"Ag 4d": {"electrons_per_atom": 9.9, "centre_eV": -4.31, "lower_mark_eV": -5.0, "upper_mark_eV": -2.7}, "Th 6d": {"electrons_per_atom": 2.5, "centre_eV": null, "lower_mark_eV": null, "upper_mark_eV": -1.4}, "Th 5f": {"electrons_per_atom": 0.6, "centre_eV": -1.46, "lower_mark_eV": -4.2, "upper_mark_eV": -0.6}, "Te 5s": {"electrons_per_atom": 1.8, "centre_eV": -10.92, "lower_mark_eV": -11.3, "upper_mark_eV": -8.8}, "Te 5p": {"electrons_per_atom": 4.7, "centre_eV": -2.39, "lower_mark_eV": -4.5, "upper_mark_eV": -0.9}}, "shares_within_0.3_eV_of_the_valence_band_top_percent": {"Te 5p": 75, "Ag 4d": 15, "Th 5f": 4, "Th 6d": 3, "the rest": 2}, "shares_within_0.3_eV_of_the_conduction_band_bottom_percent": {"Th 6d": 74, "Te 5p": 11, "Th 5f": 6, "Ag 4d": 1, "Te 5s": 1, "the rest": 8}, "shares_of_the_highest_filled_state_percent": {"Te 5p": 79, "Ag 4d": 15, "Th 5f": 6, "the rest": 1}, "shares_of_the_lowest_empty_state_percent": {"Th 6d": 81, "Te 5p": 8, "Te 5s": 1, "Ag 4d": 1, "the rest": 9}}, "ground_state": {"method": "r²SCAN+rVV10", "program": "our DFT code", "energy_above_hull_meV_per_atom": 8, "magnetic_order": "none"}, "notes_on_the_results": {"notes": ["Part of Th 6d lies far down, among the s bands, which pull its lower mark down to −9.7 eV, and can pull its centre too, which comes out at −3.34 eV, so neither is given as a value."]}, "run_times": {"this_property": ["Our DFT code, r²SCAN+rVV10 single point with density of states (9 atoms, 196 k-points, 1,352-point k-mesh for the density of states): 57 s on 16 vCPUs (Intel Xeon)."]}}